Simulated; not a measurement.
{"formula": "La4GeS3", "space_group": "I4/mmm", "property": "band gap", "method": {"name": "HSE06, without phonons or spin–orbit coupling", "program": "dft", "known_error": "In our tests HSE06 closed several narrow gaps, of up to 0.3 eV, and an optical one of 0.75 eV. A zero can also be false where the real crystal has a lower symmetry."}, "notes": ["The calculation keeps the crystal's symmetry, so it could miss a gap that needs orbitals or charges to order, or atoms to pair."], "caution": "The crystal's structure or ground state is in some doubt; see the notes after the results.", "values": {"band_gap_eV": 0.0}, "structure": {"cell": {"a": 5.969, "c": 11.965}, "sites": [["La", "4c", 0, 0.5, 0], ["La", "4e", 0, 0, 0.2512], ["Ge", "2a", 0, 0, 0], ["S", "2b", 0, 0, 0.5], ["S", "4d", 0, 0.5, 0.25]], "relaxed_in": "r²SCAN+rVV10", "starting_structure": "a calculated one, made by putting other elements into a structure from the Materials Project or the Crystallography Open Database and relaxing it with the learned potential PET-OMat"}, "ground_state": {"method": "r²SCAN+rVV10", "program": "dft", "energy_above_hull_meV_per_atom": 0, "band_gap_eV": 0.0, "magnetic_order": "none"}, "notes_on_the_results": {"notes": ["The remaining notes are on the crystal's structure and ground state.", "Learned potentials relaxed some other structures of this formula and put them higher, and DFT didn't calculate them, so one may still be lower."]}, "run_times": {"this_property": ["HSE06 single point with band energies (8 atoms, 75 k-points, bands at 10 k-points): 18 s on 16 vCPUs (AMD EPYC)."]}}